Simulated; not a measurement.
{"formula": "CrTh3N6", "space_group": "Cmc2_1", "property": "refractive index and optical absorption", "method": {"name": "r²SCAN by independent particles, moved to HSE06's gap, without excitons, local fields, phonons or spin–orbit coupling", "program": "dft", "known_error": "In our tests on 54 crystals with direct gaps over 1.2 eV, it missed the refractive index measured below the gap by 3% on average, while Abbe numbers were about a quarter too high, and absorption near the edge was often only half the measured."}, "notes": ["The onsets share the error of HSE06's gap. In our tests on eight compounds of Cr, Fe, Co or Ni without moments, HSE06's gap was always wider than the measured one, by 0.5 to 2.3 eV, about as much as it lay above plain r²SCAN's.", "Coordinates of k are in the reciprocal axes of the conventional cell.", "The remaining notes are on the crystal's structure and ground state.", "The gap in r²SCAN is typically 20 to 30% too narrow, by our tests."], "caution": "Some of these results are doubtful; see the notes after them.", "values": {"refractive_index_at_long_wavelengths": 2.76, "electronic_permittivity": 7.62, "refractive_index_at_589_nm": 3.0, "refractive_index_at_589_nm_by_polarisation": {"along a": 2.94, "along b": 2.96, "along c": 3.11}, "birefringence_at_long_wavelengths": 0.122, "birefringence_at_589_nm": 0.17, "abbe_number": null, "onset_of_direct_absorption_at_1_per_μm_eV": 2.71, "onset_above_band_gap_eV": 0.14, "onset_of_direct_absorption_at_10_per_μm_eV": 2.89, "direct_absorption_at_589_nm_per_μm": 0, "efficiency_of_an_ideal_solar_cell_0.5_μm_thick_by_direct_absorption_percent": 8.2}, "structure": {"cell": {"a": 9.318, "b": 11.832, "c": 5.622}, "sites": [["Cr", "4a", 0, 0.1943, 0], ["Th", "4a", 0, 0.3962, 0.422], ["Th", "8b", 0.1996, 0.1061, 0.4465], ["N", "4a", 0, 0.0578, 0.1104], ["N", "4a", 0, 0.2077, 0.689], ["N", "8b", 0.1449, 0.2563, 0.1438], ["N", "8b", 0.1594, 0.4929, 0.6889]], "relaxed_in": "r²SCAN", "starting_structure": "a calculated one from the Alexandria database"}, "ground_state": {"method": "r²SCAN", "program": "dft", "energy_above_hull_meV_per_atom": 0, "magnetic_order": "none"}, "notes_on_the_results": {"notes": ["Every transition is moved up by 0.75 eV, which makes the least direct gap 2.65 eV, as in HSE06. The band gap in HSE06 is 2.57 eV, and without phonons nothing is absorbed between the two.", "The transition across r²SCAN's least direct gap, at a point near k = (0.79, 0, 0), is weak: its Kane energy 2|p|²/m is 0.02 eV, as a mean over polarisations (0.00 along a, 0.07 along b and 0.00 along c). The first transition at that point whose mean Kane energy is 1 eV or more lies 2.77 eV higher.", "Some polarisation reaches 1 per μm at 2.70 eV, and at 2.80 eV all of them do, a spread of 0.10 eV. By axis, it is first reached at 2.80 eV along a, 2.72 eV along b and 2.70 eV along c.", "Up to 10 eV, the mean ε₂, smoothed by 0.1 eV, has peaks of 6.7 at 3.4 eV and 10 at 6.2 eV.", "The mean index rises by 0.2904 from 656 to 486 nm, for an Abbe number of 6.9, which doesn't count, since the crystal absorbs at or near those wavelengths.", "Sunlight (AM1.5G) offers 5.4 mA/cm² above the band gap of 2.57 eV, of which a film 500 nm thick on a mirror, with no reflection at its front, absorbs 4.0 by direct transitions. With only the radiative loss of a perfect absorber with that gap, a film's efficiency would be 8.2%.", "Spin–orbit coupling, which is left out, narrows the least direct gap by 0.06 eV, and may move the onsets by as much."]}, "run_times": {"this_property": ["HSE06 single point with band energies (20 atoms, 36 k-points, bands at 9 k-points): 27 s on 16 vCPUs (AMD EPYC).", "r²SCAN single point with independent-particle optics (20 atoms, 54 k-points, 227 bands, k·p interpolation between the k-points): 69 s on 4 vCPUs (AMD EPYC).", "r²SCAN single point with independent-particle optics (20 atoms, 54 k-points, 1 k-point for the optics, 112 empty bands): 33 s on 4 vCPUs (AMD EPYC).", "Together these used 14 vCPU-minutes."]}}